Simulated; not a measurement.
{"formula": "CdAlSbTe", "space_group": "R3m", "property": "dielectric response", "method": {"name": "r²SCAN perturbation theory for the field, and r²SCAN+rVV10 finite displacements for the vibrations, at 0 K", "program": "dft", "known_error": "In our tests against measurements, in r²SCAN, electronic permittivities of main-group and closed-shell compounds were typically 4% too high (65 crystals), and static ones under 20 were 4% off (85, mostly measured at room temperature)."}, "notes": ["In our tests on crystals that have gaps under 1.5 eV and no Pb or Bi, the electronic permittivity was up to 40% off.", "The indices and the reflectance, at normal incidence, hold well below the gap and above the vibrations, and the polarisability is by Clausius and Mossotti's relation. A single permittivity is a mean over directions, and the single index and the reflectance follow from the mean electronic permittivity. The principal indices are listed lowest first, and the birefringence is their spread.", "Tensors have x along a and y in the plane of a and b, and a Born tensor is that of the atom at its site's listed position, with a row for each direction of the field.", "The listed frequencies are harmonic, at Γ and transverse, with each degenerate set given once. Stability away from Γ wasn't calculated.", "The static permittivity is for a cell that keeps its shape, so it leaves out any part from a piezoelectric strain.", "The values leave out spin–orbit coupling.", "The remaining notes are on the crystal's structure and ground state.", "The gap in r²SCAN+rVV10 is typically 20 to 30% too narrow, by our tests.", "With spin–orbit coupling a gap in r²SCAN+rVV10 is usually too narrow, so it needn't be nearer the real one than the gap without."], "caution": "Some of these results are doubtful; see the notes after them.", "structure": {"cell": {"a": 4.44, "c": 22.177}, "sites": [["Cd", "3a", 0, 0, 0], ["Al", "3a", 0, 0, 0.4946], ["Sb", "3a", 0, 0, 0.1249], ["Te", "3a", 0, 0, 0.614]], "relaxed_in": "r²SCAN+rVV10", "starting_structure": "a calculated one from the Materials Project"}, "values": {"static_permittivity": 11.2, "electronic_permittivity": 8.96, "ionic_permittivity": 2.24, "refractive_index": 2.99, "principal_refractive_indices": [2.974, 2.974, 3.034], "birefringence": 0.06, "reflectance_below_the_gap": 0.249, "electronic_polarisability_Å3_per_formula_unit": 21.9, "static_permittivity_tensor": [[11.0, 0, 0], [0, 11.0, 0], [0, 0, 11.6]], "electronic_permittivity_tensor": [[8.84, 0, 0], [0, 8.84, 0], [0, 0, 9.2]], "born_charges_e": [{"site": "Cd", "mean": 2.07, "tensor": [[1.99, 0, 0], [0, 1.99, 0], [0, 0, 2.23]]}, {"site": "Al", "mean": 2.08, "tensor": [[2.03, 0, 0], [0, 2.03, 0], [0, 0, 2.18]]}, {"site": "Sb", "mean": -1.85, "tensor": [[-2.05, 0, 0], [0, -2.05, 0], [0, 0, -1.46]]}, {"site": "Te", "mean": -2.3, "tensor": [[-1.97, 0, 0], [0, -1.97, 0], [0, 0, -2.95]]}], "infrared_active_frequencies_cm-1": [37, 132, 141, 166, 305, 305], "permittivity_that_each_adds": [0.12, 0.32, 0.79, 0.16, 0.54, 0.32], "other_optical_frequencies_cm-1": [], "highest_polar_longitudinal_frequency_cm-1": 321}, "ground_state": {"method": "r²SCAN+rVV10", "program": "dft", "energy_above_hull_meV_per_atom": 15, "magnetic_order": "none"}, "notes_on_the_results": {"notes": ["The least direct gap is only 1.50 eV in r²SCAN, whose gaps are usually too narrow, so the electronic permittivity and the figures that follow from it may be too large. In our tests r²SCAN's ε∞ was 7% above measurement in GaAs, but 29% in Cu₂O, whose band edge has d states.", "Of the 2.24 that the ions add to the mean permittivity, 0.79 comes from the vibration at 141 cm⁻¹ (kinetic energy 51% Te and 48% Cd), 0.54 from that at 305 cm⁻¹ (82% Al and 18% Sb) and 0.32 from that at 305 cm⁻¹ (91% Al). The lowest vibration that adds 0.1 or more is at 37 cm⁻¹ (51% Sb, 23% Cd, 16% Te and 11% Al), and adds 0.12. The polar vibrations' mean frequency, weighted by what each adds and taken over inverse squares, is 119 cm⁻¹.", "The lowest optical vibration's kinetic energy is 51% Sb, 23% Cd, 16% Te and 11% Al, and the highest one's 91% Al."]}, "run_times": {"this_property": ["r²SCAN+rVV10 finite-difference Γ-point phonons with their ground state (4 atoms, 196 k-points): 40 s on 4 vCPUs (Intel Xeon 6975P-C).", "r²SCAN DFPT permittivity and Born charges with their ground state (4 atoms, 196 k-points, 784-point k-mesh for the density and further k-points of its own for the field's response): 1.9 min on 4 vCPUs (Intel Xeon 6975P-C).", "Together these used 10 vCPU-minutes."]}}